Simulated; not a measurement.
{"material": "W(110) on SrO-ended SrTiO₃(001) (cubic perovskite structure)", "family": "metal films on oxides and halides", "design": {"metal": "W(110)", "substrate": "SrTiO3(001):SrO"}, "interface": "W(110) on SrO-ended SrTiO₃(001) (cubic perovskite structure)", "metal_structure": "bcc", "model": "A clean film on a clean face, at 0 K. It is strained to a common cell with at least six of its atoms to a layer, and never to a smaller one or a multiple of that, even where the two lattices match, so it usually meets the face at many different sites. The work of adhesion is the work to part them, or twice the metal's surface energy if that is less. The contact angle follows from it by the Young–Dupré equation.", "method": "r²SCAN+rVV10 with PAW at 450 eV, in the DFT code. The learned potential PET-MAD searched for the face's reconstruction and the film's placing, and DFT relaxed the lowest that it found, with the ceramic's lower half held and the film's outer layers rigid. There is no dipole correction. Each material's crystal and surface energy, and an insulator's band edges, were calculated once beforehand, and aren't among this design's timed runs.", "check_against_measurements": {"summary": "The work of adhesion was compared with published wetting, mostly read at second hand (Harding 1970, Ogino 1973, Li 1992, Gladkikh 2015, and others). Nearly all is of liquid drops, whose works were divided by 0.78, the median ratio of the liquids' measured tensions to the calculated surface energies. On 46 pairs, changes were 0.73 J/m² off, against 0.84 for predicting none, but changes of substrate alone were no better than predicting none, and Fe, Co and Ni on silica came out about 1 J/m² too low. So the least change is supported only for a change of metal. A single contact angle, fitted to all pairs, does better, at 0.60. Pairs that reacted in the laboratory were left out, though some are allowed here, such as Ti on MgO. The angle was not scored, and the height and the barrier are unchecked. Three pairs that were found later, on Y₂O₃ and BaTiO₃, were missed by 0.4 to 0.6 J/m², and leave those figures nearly as they are. Only 16 of the listed crystals were compared, so the rest are unchecked, as are films of Sb, Bi and compounds.", "properties": {"work of adhesion": {"bar": "missed, with an error in a change of 0.73 J/m² where at most 0.45 was allowed, and 73% of signs right where 80% were needed", "least_change_taken_as_resolved": "0.8 J/m²"}}, "failed": {"a work of adhesion's change between two substrates": "an error in a change of 0.68 J/m², against a bar of 0.45 and 0.60 for predicting no change"}}, "warnings": ["A barrier below about 1 eV may be no barrier at all, since r²SCAN's Fermi level stops near its own conduction edge, which lies up to 0.8 eV below HSE06's.", "There is no Hubbard U, and no spin unless the metal is a magnet, so electrons that pass to the oxide's cations are poorly described."], "caution": "Some of these results are doubtful; see the notes after them.", "work_of_adhesion_J_per_m2": 1.17, "work_to_part_J_per_m2": 1.17, "work_to_part_before_sides_relax_J_per_m2": 3.59, "work_to_part_by_PET_MAD_J_per_m2": 0.85, "contact_angle_degrees": 135, "metal_surface_energy_J_per_m2": 3.91, "ceramic_surface_energy_mean_of_both_faces_J_per_m2": 1.43, "first_layer_above_highest_ceramic_atom_angstrom": 2.33, "first_layer_to_nearest_ceramic_atom": {"W–Sr": {"least_angstrom": 3.17, "mean_angstrom": 3.37}, "W–O": {"least_angstrom": 1.91, "mean_angstrom": 2.97}, "W–Ti": {"least_angstrom": 4.36, "mean_angstrom": 5.0}}, "area_angstrom2": 60.7, "film_principal_strains": [0.0066, -0.051], "angle_as_laid_between_film_shortest_in_plane_bond_and_face_shortest_repeat_degrees": 0.0, "k_mesh": [3, 3, 1], "electron_barrier_with_HSE06_edges_eV": -0.01, "ceramic_HSE06_gap_on_its_mesh_eV": 3.36, "barrier_range_over_the_middle_atoms_eV": 1.05, "barrier_definition": "The bulk's HSE06 conduction edge, lined up on the electrostatic potential at the slab's middle atoms, less the slab's r²SCAN+rVV10 Fermi level. The range is the span of those atoms' line-ups. That span is between single sites of a thin, relaxed slab, and isn't the mean's error. In 101 test designs the innermost atoms alone moved the mean by at most about 0.25 eV.", "bulk_HSE06_and_r2SCAN_edges_seconds_on_16_CPUs": 19, "structure_relaxed_by_PET_MAD": {"cell_angstrom": [[7.794, 0.0, 0.0], [0.0, 7.794, 0.0], [0.0, 0.0, 30.413]], "elements": ["Sr", "Sr", "Sr", "Sr", "O", "O", "O", "O", "Ti", "Ti", "Ti", "Ti", "O", "O", "O", "O", "O", "O", "O", "O", "Sr", "Sr", "Sr", "Sr", "O", "O", "O", "O", "Ti", "Ti", "Ti", "Ti", "O", "O", "O", "O", "O", "O", "O", "O", "Sr", "Sr", "Sr", "Sr", "O", "O", "O", "O", "Ti", "Ti", "Ti", "Ti", "O", "O", "O", "O", "O", "O", "O", "O", "W", "W", "W", "W", "W", "W", "W", "W", "W", "W", "W", "W", "W", "W", "W", "W", "W", "W", "W", "W", "W", "W", "W", "W", "W", "W", "W", "W", "W", "W", "W", "W", "W", "W", "W", "W"], "positions_angstrom": [[-0.013, 7.844, 15.178], [0.113, 3.847, 15.216], [3.784, 7.826, 15.0], [3.92, 3.809, 15.112], [2.295, 5.732, 15.613], [1.998, 2.001, 15.175], [5.637, 6.227, 15.629], [5.61, 1.645, 15.66], [1.954, 5.827, 13.261], [1.918, 1.956, 13.367], [5.856, 5.854, 13.306], [5.834, 1.942, 13.243], [0.011, 5.841, 13.604], [-0.048, 1.954, 13.412], [3.911, 5.831, 13.31], [3.92, 1.962, 13.252], [1.91, 7.762, 13.328], [1.931, 3.926, 13.301], [5.861, 7.799, 13.304], [5.879, 3.898, 13.587], [0.024, 0.023, 11.28], [0.026, 3.872, 11.264], [3.86, 0.024, 11.278], [3.863, 3.875, 11.278], [1.893, 5.852, 11.402], [1.915, 1.942, 11.345], [5.922, 5.78, 11.448], [5.88, 2.014, 11.399], [1.948, 5.846, 9.406], [1.948, 1.949, 9.406], [5.846, 5.846, 9.406], [5.846, 1.949, 9.406], [0.0, 5.846, 9.406], [0.0, 1.949, 9.406], [3.897, 5.846, 9.406], [3.897, 1.949, 9.406], [1.948, 0.0, 9.406], [1.948, 3.897, 9.406], [5.846, 0.0, 9.406], [5.846, 3.897, 9.406], [0.014, 0.015, 7.338], [0.014, 3.912, 7.338], [3.911, 0.015, 7.338], [3.911, 3.912, 7.338], [1.937, 5.836, 7.431], [1.937, 1.939, 7.431], [5.834, 5.836, 7.431], [5.834, 1.939, 7.431], [1.996, 5.894, 5.595], [1.996, 1.997, 5.595], [5.893, 5.894, 5.595], [5.893, 1.997, 5.595], [7.748, 5.808, 5.501], [7.748, 1.911, 5.501], [3.851, 5.808, 5.501], [3.851, 1.911, 5.501], [1.906, 7.754, 5.5], [1.906, 3.857, 5.5], [5.803, 7.754, 5.5], [5.803, 3.857, 5.5], [7.979, 10.008, 18.302], [5.434, 9.232, 17.559], [10.623, 8.268, 18.182], [7.886, 12.628, 18.305], [5.286, 11.753, 18.252], [10.556, 10.889, 18.212], [7.948, 7.42, 18.297], [5.472, 14.223, 17.512], [10.336, 13.52, 17.512], [9.255, 9.146, 20.446], [6.608, 8.266, 20.386], [4.054, 7.416, 20.299], [9.266, 11.769, 20.422], [6.619, 10.857, 20.426], [4.046, 10.006, 20.398], [9.262, 14.349, 20.426], [6.612, 13.487, 20.439], [4.043, 12.632, 20.384], [7.941, 10.011, 22.678], [5.343, 9.145, 22.678], [10.539, 8.279, 22.678], [7.941, 12.609, 22.678], [5.343, 11.743, 22.678], [10.539, 10.877, 22.678], [7.941, 7.413, 22.678], [5.343, 14.341, 22.678], [10.539, 13.475, 22.678], [9.24, 9.145, 24.913], [6.642, 8.279, 24.913], [4.044, 7.413, 24.913], [9.24, 11.743, 24.913], [6.642, 10.877, 24.913], [4.044, 10.011, 24.913], [9.24, 14.341, 24.913], [6.642, 13.475, 24.913], [4.044, 12.609, 24.913]]}, "structure_relaxed_by_DFT": {"cell_angstrom": [[7.794, 0.0, 0.0], [0.0, 7.794, 0.0], [0.0, 0.0, 30.413]], "elements": ["Sr", "Sr", "Sr", "Sr", "O", "O", "O", "O", "Ti", "Ti", "Ti", "Ti", "O", "O", "O", "O", "O", "O", "O", "O", "Sr", "Sr", "Sr", "Sr", "O", "O", "O", "O", "Ti", "Ti", "Ti", "Ti", "O", "O", "O", "O", "O", "O", "O", "O", "Sr", "Sr", "Sr", "Sr", "O", "O", "O", "O", "Ti", "Ti", "Ti", "Ti", "O", "O", "O", "O", "O", "O", "O", "O", "W", "W", "W", "W", "W", "W", "W", "W", "W", "W", "W", "W", "W", "W", "W", "W", "W", "W", "W", "W", "W", "W", "W", "W", "W", "W", "W", "W", "W", "W", "W", "W", "W", "W", "W", "W"], "positions_angstrom": [[-0.047, 7.855, 15.146], [0.124, 3.849, 15.168], [3.769, 7.822, 15.018], [3.907, 3.786, 15.097], [2.377, 5.681, 15.703], [1.984, 2.02, 15.162], [5.59, 6.264, 15.7], [5.605, 1.645, 15.702], [1.953, 5.825, 13.23], [1.916, 1.945, 13.346], [5.846, 5.852, 13.29], [5.826, 1.941, 13.226], [0.009, 5.837, 13.606], [-0.054, 1.953, 13.393], [3.9, 5.834, 13.303], [3.91, 1.947, 13.248], [1.902, 7.758, 13.338], [1.932, 3.926, 13.286], [5.851, 7.798, 13.301], [5.866, 3.895, 13.571], [0.017, 0.022, 11.269], [0.02, 3.87, 11.258], [3.866, 0.024, 11.274], [3.867, 3.872, 11.271], [1.884, 5.858, 11.39], [1.913, 1.939, 11.34], [5.921, 5.782, 11.444], [5.87, 2.013, 11.389], [1.948, 5.846, 9.406], [1.948, 1.949, 9.406], [5.846, 5.846, 9.406], [5.846, 1.949, 9.406], [0.0, 5.846, 9.406], [0.0, 1.949, 9.406], [3.897, 5.846, 9.406], [3.897, 1.949, 9.406], [1.948, 0.0, 9.406], [1.948, 3.897, 9.406], [5.846, 0.0, 9.406], [5.846, 3.897, 9.406], [0.014, 0.015, 7.338], [0.014, 3.912, 7.338], [3.911, 0.015, 7.338], [3.911, 3.912, 7.338], [1.937, 5.836, 7.431], [1.937, 1.939, 7.431], [5.834, 5.836, 7.431], [5.834, 1.939, 7.431], [1.996, 5.894, 5.595], [1.996, 1.997, 5.595], [5.893, 5.894, 5.595], [5.893, 1.997, 5.595], [7.748, 5.808, 5.501], [7.748, 1.911, 5.501], [3.851, 5.808, 5.501], [3.851, 1.911, 5.501], [1.906, 7.754, 5.5], [1.906, 3.857, 5.5], [5.803, 7.754, 5.5], [5.803, 3.857, 5.5], [7.997, 9.991, 18.266], [5.433, 9.218, 17.606], [10.582, 8.279, 18.192], [7.92, 12.615, 18.277], [5.329, 11.736, 18.241], [10.58, 10.876, 18.203], [7.964, 7.397, 18.276], [5.47, 14.253, 17.591], [10.397, 13.511, 17.601], [9.265, 9.139, 20.41], [6.622, 8.264, 20.36], [4.085, 7.408, 20.278], [9.286, 11.755, 20.393], [6.648, 10.854, 20.394], [4.072, 10.004, 20.37], [9.288, 14.334, 20.402], [6.649, 13.478, 20.398], [4.067, 12.628, 20.345], [7.964, 10.008, 22.653], [5.366, 9.142, 22.653], [10.562, 8.276, 22.653], [7.964, 12.606, 22.653], [5.366, 11.74, 22.653], [10.562, 10.874, 22.653], [7.964, 7.41, 22.653], [5.366, 14.338, 22.653], [10.562, 13.472, 22.653], [9.263, 9.142, 24.889], [6.665, 8.276, 24.889], [4.067, 7.41, 24.889], [9.263, 11.74, 24.889], [6.665, 10.874, 24.889], [4.067, 10.008, 24.889], [9.263, 14.338, 24.889], [6.665, 13.472, 24.889], [4.067, 12.606, 24.889]]}, "notes_on_the_results": {"known_limit": "The size of a negative barrier is unsure. Such a value says only that this method finds no barrier, with r²SCAN+rVV10's Fermi level above even HSE06's bulk conduction edge. Electrons can then enter the ceramic and bend its bands over 1 to 3 nm, so the value depends on the depth at which it's read, which here is the middle of a thin slab. On TiO₂ and titanates, and less so on NaTaO₃ and WO₃, a negative value may come more from the line-up than from bending, as it depends on which atoms place the edge. Which atoms place the edge correctly wasn't established.", "warnings": ["This interface has reacted: the film has pulled 2 O free of every bond to the ceramic. So these works are not those of an intact interface.", "The ceramic's highest atom, from which the height is taken, is one O that stands 0.47 Å higher than the top of the bare face. It needn't have risen alone."]}, "run_times": ["search of a film's placings with PET-MAD (96 atoms): 65 s on 16 vCPUs (Intel Xeon).", "r²SCAN+rVV10 relaxation of a slab, 5 runs (36 to 96 atoms): 20 to 433 s each on 16 vCPUs (AMD EPYC, Intel Xeon).", "r²SCAN+rVV10 levels of a slab (96 atoms): 43 s on 16 vCPUs (AMD EPYC)."]}